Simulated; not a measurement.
{"formula": "Y4SbSe2", "space_group": "Cmcm", "property": "orbital make-up of the electronic states", "method": {"name": "r²SCAN+rVV10, with Löwdin's projections of the states", "program": "our DFT code", "known_error": "In our tests on 61 crystals, our DFT code and VASP agreed within 0.05 eV on a centre and 1 point on a share nine times in ten, but another choice of orbitals often changes a share by 10 to 60% of itself, and typically moves a centre by 0.1 eV, or by 0.3 for an early metal's d and 0.7 for a metal's p."}, "notes": ["Our DFT code projects the states on free atoms' orbitals, made orthogonal by Löwdin's method, and our own script averages over energy, so counts and shares are approximate.", "A shell's centre is the mean energy of the middle 80% of its filled states, over all its element's atoms, and its marks are the means around their 10% and 90% points. Its count includes its share of the bonds, so a formally empty shell has one too.", "Energies are from the Fermi level, and states are counted down to −17 eV. A shell may have gaps between its marks, so its centre is a mean and needn't be a level. Weight in a distant band can pull a mark far out, and the centre too.", "Densities of states are of both spins, and are converged to about 5%, except beside narrow peaks and in dips. Those at the Fermi level are averaged over about 0.1 eV, so beside a steep edge they take in its tail.", "The rest of the states lies in shells that aren't named, such as most elements' outer s, or in no orbital, as between the atoms. Most metals' empty p shells aren't projected on, so their neighbours' counts and shares take in part of that weight.", "The d shell of Y is wide enough to take in part of the neighbours' states, so its weight in the filled states and at the Fermi level can be too high.", "These states are calculated without spin–orbit coupling, which would split Sb 5p and Se 4p."], "values": {"filled_shells": {"Y 4d": {"electrons_per_atom": 2.2, "centre_eV": -2.58, "lower_mark_eV": null, "upper_mark_eV": -0.2}, "Sb 5s": {"electrons_per_atom": 1.5, "centre_eV": -9.91, "lower_mark_eV": -10.2, "upper_mark_eV": -9.1}, "Sb 5p": {"electrons_per_atom": 3.8, "centre_eV": -3.11, "lower_mark_eV": -4.2, "upper_mark_eV": -2.2}, "Se 4p": {"electrons_per_atom": 4.5, "centre_eV": -5.11, "lower_mark_eV": -6.0, "upper_mark_eV": -4.2}}, "states_at_the_fermi_level_per_eV_per_atom": 0.55, "mean_states_per_eV_per_atom_in_ranges_from_the_fermi_level": {"−1.5 to 0 eV": 0.47, "−0.3 to 0 eV": 0.61, "0 to 0.3 eV": 0.49, "0 to 1.5 eV": 0.61}, "shares_at_the_fermi_level_percent": {"Y 4d": 84, "Se 4p": 3, "Sb 5p": 1, "the rest": 11}, "states_at_the_fermi_level_per_eV_per_atom_of_its_element": {"Y 4d": 0.81, "Sb 5s": 0.012, "Sb 5p": 0.052, "Se 4p": 0.06}}, "structure": {"cell": {"a": 4.108, "b": 13.184, "c": 13.662}, "sites": [["Y", "4a", 0, 0, 0], ["Y", "4c", 0, 0.4352, 0.25], ["Y", "8f", 0, 0.2716, 0.6219], ["Sb", "4c", 0, 0.1053, 0.25], ["Se", "8f", 0, 0.3641, 0.0601]], "relaxed_in": "r²SCAN+rVV10", "starting_structure": "a calculated one from the Alexandria database"}, "ground_state": {"method": "r²SCAN+rVV10", "program": "our DFT code", "energy_above_hull_meV_per_atom": 30, "magnetic_order": "none"}, "notes_on_the_results": {"notes": ["Part of Y 4d lies far down, among the s bands, which pull its lower mark down to −8.3 eV, so that isn't given as a value.", "Within 1.5 eV of the Fermi level the density of states, per eV and atom and averaged over about 0.1 eV, is highest (0.77) at the upper end of that range. Within 1.5 eV of the Fermi level it is lowest (0.012) at −1.45 eV."]}, "run_times": {"this_property": ["Our DFT code, r²SCAN+rVV10 single point with density of states (14 atoms, 243 k-points, 1,445-point k-mesh for the density of states): 2.1 min on 16 vCPUs (Intel Xeon)."]}}